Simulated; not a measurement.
{"formula": "AsPSe4", "space_group": "C2/c", "property": "effective masses", "method": {"name": "r²SCAN+rVV10 without spin–orbit coupling or phonons, as the bare bands' conductivity masses, averaged over each edge's carriers at 300 K", "program": "The DFT code and BoltzTraP2 26.3.1", "known_error": "In our tests against HSE06 with spin–orbit coupling, r²SCAN's mean masses were 8% off for the electrons of 12 semiconductors and 13% off for the holes of nine, which were mostly too light."}, "notes": ["A carrier's mass is the harmonic mean over directions.", "The distance to the next band is the least at one k-point, among the states within 0.1 eV of the edge.", "Coordinates of k are in the reciprocal axes of the conventional cell."], "caution": "The crystal's structure or ground state is in some doubt; see the notes after the results.", "values": {"electron_mass_mₑ": 0.93, "electron_masses_by_direction_mₑ": {"at 13° from a": 0.5, "at 13° from the normal to the ab plane": 1.2, "along b": 2.4}, "electron_density_of_states_mass_mₑ": 2.2, "effective_density_of_conduction_states_at_300_K_per_cm3": 8e+19, "conduction_bottom_at": "near k = (0.33, 1, 0.08)", "distance_to_the_next_conduction_band_eV": 0.1, "hole_mass_mₑ": 0.65, "hole_masses_by_direction_mₑ": {"at 4° from a": 0.4, "along b": 0.79, "at 4° from the normal to the ab plane": 1.2}, "hole_density_of_states_mass_mₑ": 1.1, "effective_density_of_valence_states_at_300_K_per_cm3": 2.9e+19, "valence_top_at": "near k = (0.17, 0, −0.18)", "distance_to_the_next_valence_band_eV": 0.34}, "structure": {"cell": {"a": 6.422, "b": 12.097, "c": 9.537, "beta": 107.27}, "sites": [["As", "4e", 0, 0.1365, 0.25], ["P", "4e", 0, 0.6035, 0.25], ["Se", "8f", 0.0854, 0.3051, 0.5772], ["Se", "8f", 0.2047, -0.001, 0.1528]], "relaxed_in": "r²SCAN+rVV10", "starting_structure": "a calculated one from the Alexandria database"}, "ground_state": {"method": "r²SCAN+rVV10", "program": "dft", "energy_above_hull_meV_per_atom": 112, "magnetic_order": "none"}, "notes_on_the_results": {"notes": ["The remaining notes are on the crystal's structure and ground state.", "At its size, the gap in r²SCAN+rVV10 is typically 20 to 40% too narrow, by our tests, and can be under half the real one."]}, "run_times": {"this_property": ["r²SCAN+rVV10 single point with band energies, 6 runs (12 atoms, 24 k-points): from 10 s (bands at 53 k-points) to 22 s (bands at 320 k-points) on 16 vCPUs (AMD EPYC), summing to 1.7 min.", "r²SCAN+rVV10 single point with band energies (12 atoms, 24 k-points, bands at 2 k-points): 13 s on 4 vCPUs (AMD EPYC).", "BoltzTraP2, band interpolation and Boltzmann transport (12 atoms, 5 bands, 801 irreducible k-points): 26 s on 4 vCPUs (AMD EPYC).", "Together these used 30 vCPU-minutes."]}}